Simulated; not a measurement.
{"formula": "Ba3TiO5", "space_group": "I4/mcm", "property": "core-level binding energy in X-ray photoemission", "of": {"line": "Ba 3d5/2"}, "method": {"name": "HSE06 without the valence electrons' spin–orbit coupling, with a core electron taken out of one atom in a supercell of 72 atoms, and the valence electrons relaxed (ΔSCF)", "program": "dft", "known_error": "In our tests without moments, this calculation in HSE06 put 15 measured lines of elements past Ti too low by 0.4 to 2.8 eV, and in our runs it put the 3d lines of Ba and Cs about 5 eV below estimates that add r²SCAN's shift to the metal's measured line, so only differences between one element's crystals should be set against measurements."}, "notes": ["The hole leaves the supercell charged. The DFT code adds 0.48 eV for its periodic images, with the electrons' permittivity of 3.9 that it gives in r²SCAN.", "Counted from the valence band's top, an energy tells as much of that top as of the atom's charge, and a spectrum that is counted from the Fermi level would lie higher.", "The sites of Ba are numbered as the structure lists them, and a value without a site is the mean over its atoms.", "The energies are the calculation's own, with no measured line to set their scale. In the supercell, the DFT code's search for a lower state of the electrons was off. Satellites, vibrations and surfaces are left out.", "The remaining notes are on the crystal's structure and ground state.", "In a wide-gap oxide of Ti, V, Nb, Ta, Mo or W, the gap in r²SCAN is typically 0 to 15% below the measured edge of absorption, by our tests."], "structure": {"cell": {"a": 7.31, "c": 11.895}, "sites": [["Ba", "4a", 0, 0, 0.25], ["Ba", "8h", 0.1799, 0.6799, 0], ["Ti", "4b", 0, 0.5, 0.25], ["O", "4c", 0, 0, 0], ["O", "16l", 0.1391, 0.6391, 0.3427]], "relaxed_in": "r²SCAN", "starting_structure": "a calculated one from the Materials Project"}, "values": {"binding_energy_from_the_valence_band_top_eV": 774.23, "binding_energy_from_the_valence_band_top_by_site_eV": {"Ba1": 774.88, "Ba2": 773.9}, "counted_from": "the valence band's top"}, "ground_state": {"method": "r²SCAN", "program": "dft", "energy_above_hull_meV_per_atom": 0, "magnetic_order": "none"}, "notes_on_the_results": {"notes": ["The same calculation in plain r²SCAN gives a mean of 777.77 eV. Part of that difference is the core's own, and alike in all of the element's crystals."]}, "run_times": {"this_property": ["HSE06 single point (18 atoms, 16 k-points): 15 s on 16 vCPUs (AMD EPYC).", "r²SCAN DFPT permittivity and Born charges with their ground state (18 atoms, 32 k-points, further k-points of its own for the field's response): 16 s on 16 vCPUs (AMD EPYC).", "pydefect, image-charge correction: 1 s on 4 vCPUs (Intel Xeon).", "HSE06 ΔSCF core-level binding energy from a ground state and a spin-polarised core-hole run, 2 runs (72 atoms, 4 k-points): 16 to 18 min each on 32 vCPUs (AMD EPYC).", "r²SCAN single point (18 atoms, 16 k-points): 6 s on 4 vCPUs (AMD EPYC).", "r²SCAN ΔSCF core-level binding energy from a ground state and a spin-polarised core-hole run, 2 runs (72 atoms, 4 k-points): 57 to 77 s each on 16 vCPUs (AMD EPYC).", "Together these used 19 vCPU-hours."]}}